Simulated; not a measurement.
{"formula": "Y8Ga3Se4S", "space_group": "R-3m", "property": "relaxed structure and formation energy", "method": {"name": "r²SCAN", "program": "dft", "known_error": "On compounds other than oxides and halides in our tests, it missed measured formation enthalpies by 0.06 eV per atom and volumes by 1.6% on average. Its competing phases and elements may have used any of our builds. Put on one zero, their energies agreed within 0.13 meV per atom in nine of ten, but about one magnetic run in fifty ended in another state."}, "notes": ["A learned potential took the relaxation's first steps, and DFT finished it. No distortion of lower symmetry was looked for, except any that an order of spins or orbitals brings, so the crystal may be unstable against one.", "The hull is built from a list of measured and predicted phases of these elements, in the same method. Most of those were relaxed by a learned potential and then loosely by DFT, which in a few left the potential's cell as it was.", "In our tests the cohesive energies of 22 transition metals missed by 0.4 eV per atom on average, and a compound carries its elements' errors in proportion.", "The states at the Fermi level are averaged over about 0.1 eV.", "A label such as Y1 counts that element's sites, in the structure's order.", "Our list of phases has no other structure of this formula, so none was compared."], "values": {"formation_energy_eV_per_atom": -1.584, "energy_above_hull_meV_per_atom": 46, "cohesive_energy_eV_per_atom": 4.99, "band_gap_eV": 0.0, "states_at_fermi_level_per_eV_per_atom": 0.29, "unenhanced_sommerfeld_coefficient_mJ_per_K2_per_mol_of_atoms": 0.68, "density_g_per_cm3": 5.39, "volume_Å3_per_atom": 24.44, "magnetic_order": "none", "dimensions_of_bonding": 3, "is_polar": false, "nearest_neighbours_Å": {"Y–Ga": 2.86, "Y–S": 2.86, "Y–Se": 2.91}, "neighbours": {"Y1": "3 Ga at 2.90 Å and 3 Se at 2.91 Å", "Y2": "1 S at 2.86 Å, 2 Ga at 2.86 Å and 3 Se at 2.95 Å [YSSe₃, with angles of 86, 87, 92 and 178°]", "Ga": "6 Y (4 at 2.86 and 2 at 2.90 Å) [octahedron]", "Se1": "6 Y at 2.95 Å [SeY₆ octahedron, angles 87 to 93°]", "Se2": "6 Y (2 at 2.91 and 4 at 2.95 Å) [SeY₆ octahedron, angles 86 to 94°]", "S": "6 Y at 2.86 Å [SY₆ octahedron]"}, "lowest_mixture_of_other_formulas": [{"formula": "Y2GaSe", "space_group": "Cmcm", "share_of_atoms": 0.556, "formation_energy_eV_per_atom": -1.439, "structure_is_from": "Alexandria"}, {"formula": "Y5GaSe4", "space_group": "I4/m", "share_of_atoms": 0.278, "formation_energy_eV_per_atom": -1.832, "structure_is_from": "Alexandria"}, {"formula": "Y4GaS3", "space_group": "I4/mmm", "share_of_atoms": 0.167, "formation_energy_eV_per_atom": -1.93, "structure_is_from": "Alexandria"}], "energy_above_that_mixture_meV_per_atom": 46}, "structure": {"cell": {"a": 8.077, "c": 20.762}, "sites": [["Y", "6c", 0, 0, 0.2497], ["Y", "18h", 0.1665, 0.8335, 0.5799], ["Ga", "9d", 0.5, 0, 0.5], ["Se", "3a", 0, 0, 0], ["Se", "9e", 0.5, 0, 0], ["S", "3b", 0, 0, 0.5]], "relaxed_in": "r²SCAN", "before_relaxation": {"source": "a calculated one from the Alexandria database", "space_group": "R-3m", "cell": {"a": 8.088, "c": 20.804}, "sites": [["Y", "6c", 0, 0, 0.2505], ["Y", "18h", 0.1656, 0.8344, 0.5804], ["Ga", "9d", 0.5, 0, 0.5], ["Se", "3a", 0, 0, 0], ["Se", "9e", 0.5, 0, 0], ["S", "3b", 0, 0, 0.5]]}}, "notes_on_the_results": {"notes": ["Through its 3 Se, Y1 shares edges with 3 Y, and corners with 9 Y (Y–Se–Y 87 to 180°). Through its 3 Se and 1 S, Y2 shares edges with 5 Y, and corners with 10 Y (Y–Se/S–Y 87 to 180°). That count leaves out Ga.", "The formation energy is relative to hcp Y (ferromagnetic in r²SCAN, unlike the real metal; the moments lower that metal by about 40 meV per Y atom), α-Ga, trigonal Se and orthorhombic S₈.", "No lower state came from starting with parallel or opposed spins."]}, "run_times": {"relaxation_and_ground_state": ["The learned potential PET-MAD, first guess at the structure, which DFT may not use (16 atoms): 10 s on 4 vCPUs (AMD EPYC).", "r²SCAN single point, 3 runs (16 atoms): from 12 s (98 k-points, light settings) to 22 s (3×3×3 k-mesh, spin-polarised) on 4 vCPUs (AMD EPYC), summing to 47 s.", "r²SCAN single point, 8 runs: from 9 s (16 atoms, 108 k-points, spin-polarised, light settings) to 50 s (32 atoms, 54 k-points, spin-polarised, light settings) on 16 vCPUs (AMD EPYC), summing to 2.5 min.", "r²SCAN relaxation (16 atoms, 100 k-points, 5 steps): 8 s on 16 vCPUs (AMD EPYC).", "r²SCAN single point with band energies (16 atoms, 5×5×5 k-mesh, bands at 65 k-points): 9 s on 16 vCPUs (AMD EPYC).", "Together these used 49 vCPU-minutes."]}}